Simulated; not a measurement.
{"fragment": "CH2OH", "formula": "CH3O", "face": "RuAl(110)", "about": "Part of a network of reactions for the thermal atomic layer deposition of RuAl on itself. The slab was cut from the crystal at rev-vdW-DF2's lattice (a = 2.993 Å), and is 6.3 Å thick, with its lowest 50% of atoms held and Al and Ru outermost. In rev-vdW-DF2 its surface energy is 42% above that of the lowest face that was tried, (100), at chemical potentials midway between those of the film's equilibria with its two neighbouring solids. In rev-vdW-DF2's tests of this slab with Cl, CO and an adatom, a finer k-mesh than the energies' moved an energy of adsorption by up to 0.007 eV (0.4%), a wider cell (where the site was the same) by 0.01 eV (0.6%), and more held layers by 0.05 eV (2.7%), where the percentages are of those energies' mean size. The clean slab has no moment in rev-vdW-DF2, but r²SCAN+rVV10 has a magnetic state that is 1 meV an atom lower, which isn't used.", "method": "Plane-wave PAW DFT. rev-vdW-DF2 made the structures and vibrations, from starts that learned potentials proposed, and r²SCAN+rVV10, optB88-vdW and RPBE are single points on those structures. optB88-vdW is close kin to rev-vdW-DF2, so their agreement shows little, and RPBE has no dispersion, so it binds large fragments too weakly. A star marks what is adsorbed. Each fragment is alone in its cell on a clean face, where a film that grows is crowded and rough. Energies are electronic, with no zero-point energy unless they say so. The slab is Al32Ru32, with its lowest 32 atoms held, in a cell of 1.01 nm² by 22.5 Å, with a dipole correction. Its k-mesh is 2×2 shifted for structures and 3×3 for energies, which are extrapolated from a Gaussian smearing of 0.2 eV. Each energy had a search for lower electronic states. rev-vdW-DF2's also tested for a magnet, and the other methods have spin only where it found one. Free molecules and solids were relaxed in rev-vdW-DF2 too, in cells and meshes of their own, and each method has one cutoff for them and the slab. Atoms count as bonded within 1.22 times the sum of their covalent radii plus 0.1 Å, and hollows of different stacking aren't told apart. Wavenumbers are with the slab held still, so by the reduced mass the stretch of a bond to one of its atoms is too low, by up to about half where that atom is much the lighter.", "search": "The learned potential PET-MAD relaxed 40 starts, which were made by docking it at random sites. It then tried 16 changes to the lowest. Another learned potential relaxed 96 more starts. DFT relaxed 5 of the proposed structures.", "known_errors": ["Against 9 binding energies of H, O and small molecules on Ru, Rh and Ir, derived from measurements, the mean absolute error was 0.33 eV (29% of the mean size) in rev-vdW-DF2, 0.49 (43%) in r²SCAN+rVV10, 0.33 (29%) in optB88-vdW and 0.29 (25%) in RPBE. In rev-vdW-DF2, all of them were too strong. RPBE's error is mostly that of NH₃ and two alkanes, which it binds too weakly or not at all. In rev-vdW-DF2, 7 differences between them of over 0.2 eV (0.61 on average) were 25% off, and 100% had the right sign. So rev-vdW-DF2 missed our pass mark (0.2 eV and 25%, with differences under 50% off and 85% right in sign). Trends between faces are barely tested. No measured case had a halogen, a precursor or a large ligand, or was on Mo or a compound.", "A random 75 early fragments were searched again, about three times as hard and from another seed. In rev-vdW-DF2 that found a state over 0.1 eV lower (3% of a mean formation energy) in 6 of them, by at most 0.8 eV. The larger ones among them had had about 50 to 65 starts on PET-MAD, where later ones have 112."], "formation_energy_eV": {"reaction": "CH4(g) + H2O(g) → CH2OH* + 1.5 H2(g)", "rev-vdW-DF2": 0.89, "r²SCAN+rVV10": 0.88, "optB88-vdW": 0.95, "RPBE": 1.76, "range": "0.88 eV, 79% of their mean size (0.07 eV without RPBE)", "signs": "agree"}, "in_rev-vdW-DF2": {"bonded": "C to 1 Al and 2 Ru; H to 1 Ru; O to 1 Al", "bonds_to_the_slab_Å": {"C1–Ru(s)": [2.12, 2.23], "C1–Al(s)": [2.5], "H2–Ru(s)": [1.86], "O4–Al(s)": [2.05]}, "own_bonds_Å": {"C1–H2": 1.19, "C1–H3": 1.11, "C1–O4": 1.51, "O4–H5": 0.98}, "bader_charge_e": -0.51, "bader_charges_e": {"C1": -0.01, "H2": 0.01, "H3": 0.06, "O4": -1.13, "H5": 0.55}, "work_function_eV": {"clean": 4.91, "with_it": 4.45}, "d_band_centre_of_the_bonded_atoms_when_clean_eV": -0.83, "largest_move_of_a_slab_atom_Å": 0.14, "wavenumbers_cm-1": "147 168 257 299 428 533 578 708 957 1137 1201 1458 2070 2915 3507", "poses_and_their_eV_above_it_on_the_structures_mesh": [["C to 1 Al and 2 Ru; H to 1 Ru; O to 1 Al", 0.0], ["C to 1 Ru; O to 1 Ru", 0.1], ["C to 1 Ru; O to 1 Al", 0.21], ["C to 2 Ru; H to 1 Ru", 0.23]], "structure_Å": "C1 0.00 0.00 1.65; H2 0.41 1.10 1.86; H3 -0.75 -0.07 2.46; O4 1.20 -0.83 2.06; H5 0.86 -1.69 2.41; Al(s) 1.62 -1.05 0.06; Ru(s) -1.07 -0.94 0.08; Ru(s) 0.58 1.43 0.04"}, "run_times": ["a search for a fragment's poses with the learned potential PET-MAD (69 atoms): 151 s on 16 vCPUs (Intel Xeon).", "relaxations with a learned potential, and not DFT (69 atoms): 14 s on one shared H100.", "rev-vdW-DF2 relaxation of a slab, 6 runs (64 to 69 atoms): 22 to 121 s each on 16 vCPUs (AMD EPYC, Intel Xeon).", "rev-vdW-DF2 single point on a slab, with a search for lower electronic states, 4 runs (64 to 69 atoms): 40 to 566 s each on 16 vCPUs (AMD EPYC, Intel Xeon).", "r²SCAN+rVV10 single point on a slab, with a search for lower electronic states, 2 runs (64 to 69 atoms): 60 to 73 s each on 16 vCPUs (AMD EPYC).", "optB88-vdW single point on a slab, with a search for lower electronic states, 2 runs (64 to 69 atoms): 61 to 71 s each on 16 vCPUs (Intel Xeon).", "RPBE single point on a slab, with a search for lower electronic states, 2 runs (64 to 69 atoms): 22 to 31 s each on 16 vCPUs (AMD EPYC, Intel Xeon).", "rev-vdW-DF2 force constants of an adsorbate by finite differences in the DFT code (69 atoms): 387 s on 16 vCPUs (AMD EPYC)."]}